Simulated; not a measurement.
{"formula": "Pd5Bi3", "space_group": "Cmcm", "property": "electric field gradients and quadrupole couplings", "method": {"name": "r²SCAN", "program": "our DFT code", "known_error": "In our tests on 74 crystals, 83 quadrupole couplings of various elements lay typically 10% from the measured ones, and within 25% four times in five, though small ones can be far off."}, "notes": ["The gradients are for atoms at rest. Vzz is the tensor's principal value of largest size. A coupling is the size of eQVzz/h, for the isotope's tabulated quadrupole moment Q (Stone, IAEA, INDC(NDS)-0833, 2021, and for Bi arXiv:2503.19488). A site's number counts its element's sites in the structure's order. The gradients are calculated with harder PAW data than usual, which can change the gradients at elements other than Bi by about a tenth.", "Spin–orbit coupling is left out, which can move the gradients at and beside Bi. In our tests it moved some heavy elements' by next to nothing, and Bi's in Bi₂Se₃ by over half."], "caution": "Some of these results are doubtful; see the notes after them.", "values": {"sites": {"Pd1": {"Vzz_1e21_V_per_m2": 1.91, "asymmetry": 0.79, "isotope": "105Pd", "quadrupole_coupling_size_MHz": 30.5, "highest_NQR_line_MHz": 8.36}, "Pd2": {"Vzz_1e21_V_per_m2": -3.26, "asymmetry": 0.83, "isotope": "105Pd", "quadrupole_coupling_size_MHz": 52.0, "highest_NQR_line_MHz": 14.1}, "Pd3": {"Vzz_1e21_V_per_m2": -4.57, "asymmetry": 0.26, "isotope": "105Pd", "quadrupole_coupling_size_MHz": 73.0, "highest_NQR_line_MHz": 21.6}, "Bi1": {"Vzz_1e21_V_per_m2": 19.3, "asymmetry": 0.43, "Vzz_axis": "along a", "isotope": "209Bi", "quadrupole_coupling_size_MHz": 197, "highest_NQR_line_MHz": 32.3}, "Bi2": {"Vzz_1e21_V_per_m2": 9.49, "asymmetry": 0.59, "Vzz_axis": "along a", "isotope": "209Bi", "quadrupole_coupling_size_MHz": 96.8, "highest_NQR_line_MHz": 15.7}}}, "structure": {"cell": {"a": 9.444, "b": 7.028, "c": 9.317}, "sites": [["Pd", "4c", 0, 0.0158, 0.25], ["Pd", "8f", 0, 0.2977, 0.5384], ["Pd", "8g", 0.2223, 0.7293, 0.25], ["Bi", "4c", 0, 0.4144, 0.25], ["Bi", "8e", 0.199, 0, 0]], "relaxed_in": "r²SCAN", "starting_structure": "a calculated one from the Alexandria database"}, "ground_state": {"method": "r²SCAN", "program": "our DFT code", "energy_above_hull_meV_per_atom": 57, "magnetic_order": "none"}, "notes_on_the_results": {"notes": ["At Bi2, a coarser mesh of k-points changes the gradient by 5%.", "By Löwdin's projections, Bi1's p orbital along the axis of Vzz holds 1.00 electrons, and the two across it 1.07 each on average; Bi2's p orbital along the axis of Vzz holds 1.00 electrons, and the two across it 1.04 each on average. These counts move charge from anions to cations, so they compare only between sites with like neighbours, and to about 0.03 electron. In our tests an imbalance of under 0.2 electron followed the gradient poorly.", "The gradient at Pd1, Pd2 and Pd3 is what is left of large parts that cancel. In our repeats of gradients over 0.3 × 10²¹ V/m² that passed our other checks, our DFT code's and VASP's sizes differed by over a quarter at 3 of 36 sites of Pd and 12 of 55 of Pt.", "At Pd1, Pd2 and Pd3, a coarser mesh of k-points may change the gradient by up to a quarter, or by 0.04 × 10²¹ V/m² where it is small.", "Where the asymmetry is near 1, Vzz's sign and axis say little.", "The remaining notes are on the crystal's structure and ground state.", "Learned potentials relaxed some other structures of this formula and put them higher, and DFT didn't calculate them, so one may still be lower."]}, "run_times": {"this_property": ["Our DFT code, r²SCAN single point with electric field gradients, 2 runs (16 atoms, 800 eV cutoff): 69 s (294 k-points) and 96 s (648 k-points) on 16 vCPUs (Intel Xeon).", "Our DFT code, r²SCAN single point (16 atoms, 294 k-points): 16 s on 16 vCPUs (AMD EPYC).", "Together these used 48 vCPU-minutes."]}}